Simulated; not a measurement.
{"formula": "MgTa2O6", "space_group": "Pbcn", "property": "point defect", "of": {"defect": "W on Ta's site"}, "method": {"name": "r²SCAN supercell at one k-point, searched from several starting structures in PBEsol, relaxed in VASP, given its energies by single points in our DFT code, corrected for its size, and set against HSE06's band edges", "program": "VASP 6.6.1 for the supercells' structures, with our DFT code for their energies, our DFT code for the band edges and the permittivity, and pydefect 0.10.1 for the correction", "known_error": "Twenty donors' levels were 0.15 eV from measured ones on average, but the seven deeper than 0.1 eV were 0.4 off and the worst 1.4; formation energies were 0.5 eV off for Schottky and Frenkel pairs, nearly all in halides, and a like calculation of neutral oxygen vacancies was 0.8 eV off. All those tests but the oxygen vacancies' had VASP's energies for the supercells, and not our DFT code's. The cells weren't relaxed again in our DFT code, which would usually change the energies only slightly. A capture's relaxation and emission peak are more sensitive to that."}, "notes": ["Charges from +1 to −3 were calculated, in a supercell of 144 atoms whose images lie 11.4 Å apart. There, at one mean-value k-point, away from Γ, VASP relaxed 19 defect structures with PBEsol, and then, with r²SCAN, the best at each charge that the defect held. A relaxation stops, often at its first step in the second functional, once it is predicted to gain under 4 meV more in the first or 8 meV in the second, and that gain is counted. One that runs out of steps may have up to 50 meV left. The size correction (after Kumagai and Oba) uses a static permittivity of 12 to 24 by axis.", "Where W has a partly filled d or f shell, its levels are less sure, since r²SCAN misplaces such a shell.", "Spin–orbit coupling is left out, though it is strong in the 5d shell of W, so any level or spin that involves that shell is less sure.", "The remaining notes are on the crystal's structure and ground state.", "In a wide-gap oxide of Ti, V, Nb, Ta, Mo or W, the gap in r²SCAN is typically 0 to 15% below the measured edge of absorption, by our tests."], "caution": "Some of these results are doubtful; see the notes after them.", "values": {"host_band_gap_eV": 5.76, "stable_charges": [1, 0, -1, -2, -3], "transition_levels": [{"charges": "+1/0", "above_valence_band_eV": 4.03, "below_conduction_band_eV": 1.73}, {"charges": "0/-1", "above_valence_band_eV": 5.03, "below_conduction_band_eV": 0.73}, {"charges": "-1/-2", "above_valence_band_eV": 5.24, "below_conduction_band_eV": 0.52}, {"charges": "-2/-3", "above_valence_band_eV": 5.4, "below_conduction_band_eV": 0.36}], "formation_energy_with_fermi_level_at_valence_band_top_eV": {"+1": -3.39, "0": 0.64, "-1": 5.67, "-2": 10.91, "-3": 16.3}, "formation_energy_with_fermi_level_in_mid_gap_eV": -0.51, "growth_for_these_energies": {"favours_the_defect": "most", "chemical_potentials_from_elements_at_0_K_eV": {"W": 0.0, "Ta": -3.02}, "in_equilibrium_with": ["solid WO₂ from the Materials Project", "solid MgWO₄ from the Materials Project"]}, "unpaired_electrons": {"+1": 0, "0": 1, "-1": 0, "-2": 1, "-3": 0}, "capture_of_a_carrier": {"charge_before": 0, "captures": "hole", "zero_phonon_line_eV": 4.02, "relaxation_energy_eV": 1.0, "mean_phonon_energy_meV": 81, "huang_rhys_factor": 12.4, "classical_barrier_to_nonradiative_capture_eV": 2.27, "emission_peak_if_radiative_eV": 3.02, "emission_width_at_300_K_eV": 0.7}}, "structure": {"cell": {"a": 14.19, "b": 5.713, "c": 5.038}, "sites": [["Mg", "4c", 0, 0.1606, 0.25], ["Ta", "8d", 0.1598, 0.3215, 0.7424], ["O", "8d", 0.0793, 0.1155, 0.5902], ["O", "8d", 0.0962, 0.3952, 0.0712], ["O", "8d", 0.2442, 0.3745, 0.4176]], "relaxed_in": "r²SCAN", "starting_structure": "a guess, made by putting other elements into another crystal's structure, and relaxing or resizing it with learned potentials"}, "ground_state": {"method": "r²SCAN", "program": "our DFT code", "energy_above_hull_meV_per_atom": 0, "magnetic_order": "none"}, "notes_on_the_results": {"notes": ["Aligned by the mean electrostatic potential, HSE06's valence-band top lies 0.75 eV below r²SCAN's, and its conduction-band bottom 0.36 eV above r²SCAN's, whose gap is 4.66 eV with the supercell's settings. These values leave out spin–orbit coupling, which narrows the ground state's gap by 0.03 eV. Unless it is said below, a deep level stays put while those edges move, so its depth changes by that edge's shift.", "The formation energies and levels are from single points in our DFT code with r²SCAN, at the same k-point, on the structures that VASP relaxed: the perfect cell's and the defect's at charges of +1, 0, −1, −2 and −3. The elements' energies are our DFT code's too, as the chemical potentials are. The structures, the spins, the orbitals that decide which states count and the relaxation that follows a capture are VASP's. So are r²SCAN's own gap and band edges above, and the energy by which the perfect crystal traps a carrier, which therefore compares only roughly with the energies here.", "At a charge of +1, it has 5 O at 1.76 to 1.99 Å, where Ta had 5 O at 1.81 to 2.05 Å. At a charge of 0, with one unpaired electron and 80% of the atoms' spin on one W, it has 5 O at 1.76 to 2.02 Å, where Ta had 5 O at 1.81 to 2.05 Å. At a charge of −1, it has 5 O at 1.77 to 2.10 Å, where Ta had 5 O at 1.81 to 2.05 Å. At a charge of −2, with one unpaired electron and 63% of the atoms' spin on one W, it has 6 O at 1.84 to 2.19 Å, where Ta had 6 O at 1.81 to 2.29 Å, and lies 0.3 Å off the site. At a charge of −3, it has 6 O at 1.87 to 2.21 Å, where Ta had 6 O at 1.81 to 2.29 Å, and lies 0.4 Å off the site.", "At a charge of 0 the defect can capture a hole from the valence-band top, which frees 4.02 eV. The atoms then move, by 2.0 amu^½ Å in mass-weighted distance, and give 1.00 eV to phonons, so the emission peaks at 3.02 eV. Of that relaxation, 0.30 eV is the correction for the cell's size, mostly for the ions' polarisation beyond it. The motion and its forces are only those within the cell. By the forces that set off that motion, the phonons' mean energy is 81 meV, and so the Huang–Rhys factor is 12. That makes the band 0.67 eV wide at half its height in the cold, and 0.70 eV at 300 K. The two states' parabolas cross 2.3 eV up, which is the classical barrier to capture without light. Any error in HSE06's gap passes into these energies. Stiff modes rule the phonons' mean energy, so the Huang–Rhys factor is a lower bound. This isn't the light of a transition within W's own d or f shells, which wasn't calculated. The hole is taken from its band's edge, though by this method it first traps itself in this crystal, by 0.69 eV, which would lower the zero-phonon line by as much. In our tests in GaN, this method's emission peaks were 0.15 to 0.9 eV too low.", "O₂ is taken as no richer than at 1000 K and 1 bar, and all else is at 0 K. With the Fermi level less than 3.39 eV above the valence-band top, or less than 0.32 eV below the conduction-band bottom, its energy is below zero, so it would form until it had pushed the Fermi level back.", "By this method, the last electron at a charge of −1, −2 and −3 is bound hardly more deeply, if at all, than one that traps itself in the perfect crystal, which gains 0.62 eV with its self-interaction avoided. So it may belong or pass to the host, and those charges may not be stable. The charges −1 and −2 are stable by 0.11 eV at most, which is within this method's error, so they may not all be stable. Each charge's spin was chosen at a k-point that splits degenerate levels, and in PBEsol unless another came close there, so a higher one may be the true one. Only the nearest neighbours are listed, so longer bonds may be left out. In such a compound of Ta, HSE06's gap may be too wide as well as too narrow, and the levels' depths err with it. The edges' error also passes into the formation energies of charged states, and of those with a shallow or localised carrier."]}, "run_times": {"this_property": ["Our DFT code, r²SCAN single point (36 atoms, 24 k-points): 12 s on 4 vCPUs (Intel Xeon).", "Our DFT code, HSE06 single point with band energies (36 atoms, 18 k-points, bands at 2 k-points): 74 s on 16 vCPUs (AMD EPYC).", "Our DFT code, r²SCAN single point with band energies (36 atoms, 50 k-points, bands at 4 k-points): 5 s on 16 vCPUs (AMD EPYC).", "Our DFT code, r²SCAN DFPT Γ-point phonons, permittivity and Born charges with their ground state (36 atoms, 24 k-points, further k-points of its own for the field's response): 77 s on 16 vCPUs (AMD EPYC).", "pydefect, finite-size charge corrections, 22 runs: 1 to 2 s each on 4 vCPUs (AMD EPYC), summing to 41 s.", "Our DFT code, r²SCAN single point, 6 runs (144 atoms, 1 k-point): from 45 s (charged cell) to 4.8 min (spin-polarised) on 4 vCPUs (Intel Xeon), summing to 12 min.", "Its runs, timed or not, include those on the perfect crystal, and any on an element, but not those behind its hull of competing phases."]}}